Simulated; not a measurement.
{"formula": "LiCa2ScSe4", "space_group": "P2/m", "property": "relaxed structure and formation energy", "method": {"name": "r²SCAN", "program": "dft", "known_error": "On compounds other than oxides and halides in our tests, it missed measured formation enthalpies by 0.06 eV per atom and volumes by 1.6% on average. Its competing phases and elements may have used any of our builds. Put on one zero, their energies agreed within 0.13 meV per atom in nine of ten, but about one magnetic run in fifty ended in another state."}, "notes": ["A learned potential took the relaxation's first steps, and DFT finished it. No distortion of lower symmetry was looked for, except any that an order of spins or orbitals brings, so the crystal may be unstable against one.", "The hull is built from a list of measured and predicted phases of these elements, in the same method. Most of those were relaxed by a learned potential and then loosely by DFT, which in a few left the potential's cell as it was.", "In our tests the cohesive energies of 22 transition metals missed by 0.4 eV per atom on average, and a compound carries its elements' errors in proportion.", "A label such as Ca1 counts that element's sites, in the structure's order.", "The formation energy is relative to bcc Li, fcc Ca, hcp Sc (ferromagnetic in r²SCAN, unlike the real metal; the moments lower that metal by about 40 meV per Sc atom) and trigonal Se.", "Our list of phases has no other structure of this formula, so none was compared.", "The gap in r²SCAN is typically 20 to 30% too narrow, by our tests."], "structure": {"cell": {"a": 6.939, "b": 4.046, "c": 6.975, "beta": 108.62}, "sites": [["Li", "1a", 0, 0, 0], ["Ca", "1e", 0.5, 0.5, 0], ["Ca", "1g", 0.5, 0, 0.5], ["Sc", "1f", 0, 0.5, 0.5], ["Se", "2m", 0.2281, 0, 0.7398], ["Se", "2n", 0.2327, 0.5, 0.2539]], "relaxed_in": "r²SCAN", "before_relaxation": {"source": "a calculated one from the Alexandria database", "space_group": "P2/m", "cell": {"a": 6.962, "b": 4.062, "c": 7.002, "beta": 108.61}, "sites": [["Li", "1a", 0, 0, 0], ["Ca", "1e", 0.5, 0.5, 0], ["Ca", "1g", 0.5, 0, 0.5], ["Sc", "1f", 0, 0.5, 0.5], ["Se", "2m", 0.2274, 0, 0.74], ["Se", "2n", 0.2315, 0.5, 0.2529]]}}, "values": {"formation_energy_eV_per_atom": -2.02, "energy_above_hull_meV_per_atom": 58, "cohesive_energy_eV_per_atom": 4.5, "band_gap_eV": 1.27, "gap_is_direct": true, "least_direct_gap_eV": 1.27, "density_g_per_cm3": 4.01, "volume_Å3_per_atom": 23.2, "magnetic_order": "none", "dimensions_of_bonding": 3, "is_polar": false, "nearest_neighbours_Å": {"Sc–Se": 2.71, "Li–Se": 2.76, "Ca–Se": 2.89}, "neighbours": {"Li": "6 Se (2 at 2.76 and 4 at 2.83 Å) [LiSe₆ octahedron, angles 85 to 95°]", "Ca1": "6 Se (2 at 2.95 and 4 at 2.96 Å) [CaSe₆ octahedron, angles 86 to 94°]", "Ca2": "6 Se (2 at 2.89 and 4 at 2.91 Å) [CaSe₆ octahedron, angles 86 to 94°]", "Sc": "6 Se (2 at 2.71 and 4 at 2.78 Å) [ScSe₆ octahedron, angles 86 to 94°]", "Se1": "1 Li at 2.76 Å, 2 Sc at 2.78 Å and 3 Ca (1 at 2.89 and 2 at 2.96 Å)", "Se2": "1 Sc at 2.71 Å, 2 Li at 2.83 Å and 3 Ca (2 at 2.91 and 1 at 2.95 Å)"}, "lowest_mixture_of_other_formulas": [{"formula": "CaSe", "space_group": "Fm-3m", "share_of_atoms": 0.5, "formation_energy_eV_per_atom": -2.324, "structure_is_from": "the Materials Project"}, {"formula": "LiScSe2", "space_group": "R-3m", "share_of_atoms": 0.5, "formation_energy_eV_per_atom": -1.831, "structure_is_by_analogy": true}], "energy_above_that_mixture_meV_per_atom": 58}, "notes_on_the_results": {"notes": ["Through its 6 Se, Li shares edges with 2 Li, 6 Ca and 4 Sc, and corners with 6 Ca. Through its 6 Se, Ca1 shares edges with 4 Li, 6 Ca and 2 Sc, and corners with 6 Sc. Through its 6 Se, Ca2 shares edges with 2 Li, 6 Ca and 4 Sc, and corners with 6 Li. Through its 6 Se, Sc shares edges with 4 Li, 6 Ca and 2 Sc, and corners with 6 Ca.", "No moments survive from a start with parallel spins.", "The band gap is direct, at Γ."]}, "run_times": {"relaxation_and_ground_state": ["The learned potential PET-MAD, first guess at the structure, which DFT may not use (8 atoms): 12 s on 4 vCPUs (AMD EPYC).", "r²SCAN single point, 2 runs (8 atoms): 26 s (224 k-points) and 28 s (54 k-points, spin-polarised) on 4 vCPUs (Intel Xeon).", "r²SCAN relaxation (8 atoms, 54 k-points, 4 steps): 27 s on 4 vCPUs (Intel Xeon).", "r²SCAN single point with band energies, 2 runs (8 atoms, 54 k-points): 16 s (bands at 5 k-points) and 49 s (bands at 114 k-points) on 4 vCPUs (Intel Xeon).", "Together these used 11 vCPU-minutes."]}}